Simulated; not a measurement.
{"formula": "PdAs2", "space_group": "C2/c", "property": "Bader charges", "method": {"name": "r²SCAN, with Bader's analysis of the density", "program": "our DFT code", "known_error": "In our tests on over 100 crystals, our DFT code's and VASP's mean charges of an element differed by 0.01 e in the median, and by about 0.3 e at most, in perchlorates, where our DFT code's match a calculation with all the electrons."}, "notes": ["A Bader charge is not an oxidation state: in a salt it's usually smaller, and in an alloy it also counts how the atoms share the space.", "Our own script averages the atoms' charges, and gives any maximum of the density on a bond between two like atoms of a non-metal or metalloid to those atoms."], "caution": "The crystal's structure or ground state is in some doubt; see the notes after the results.", "values": {"mean_charges_e": {"Pd": -0.08, "As": 0.04}, "mean_basin_volumes_Å3": {"Pd": 19.7, "As": 20.0}}, "structure": {"cell": {"a": 7.159, "b": 6.207, "c": 6.223, "beta": 120.17}, "sites": [["Pd", "4c", 0.25, 0.25, 0], ["As", "8f", 0.1958, 0.1154, 0.3337]], "relaxed_in": "r²SCAN", "starting_structure": "a calculated one from the Alexandria database"}, "ground_state": {"method": "r²SCAN", "program": "our DFT code", "energy_above_hull_meV_per_atom": 14, "magnetic_order": "none"}, "notes_on_the_results": {"notes": ["The remaining notes are on the crystal's structure and ground state.", "The crystal lies 14 meV per atom above another structure of this formula, a measured one (COD 9012346) in space group Pa-3.", "At its size, the gap in r²SCAN is typically 20 to 40% too narrow, by our tests, and can be under half the real one."]}, "run_times": {"this_property": ["Our DFT code, r²SCAN single point with Bader charges (6 atoms, 324 k-points): 19 s on 4 vCPUs (AMD EPYC)."]}}